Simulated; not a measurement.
{"material": "amorphous Ga₀.₉Si₀.₁O₁.₅₅ on SiGe", "family": "amorphous insulators on silicon, germanium and other cubic channels", "design": {"channel": "SiGe", "host": "Ga", "guest": "Si", "share": 0.1, "nitrogen": 0}, "what": "one cell of amorphous Ga₀.₉Si₀.₁O₁.₅₅", "formula": "Ga44O76Si5", "method": "Quenched from the melt with the learned potential PET-MAD, which also gave the vibrations, and relaxed with its cell in r²SCAN (our DFT code). The gap with vibrations is from one snapshot, so its difference from the gap at rest is noisy. A gap is at Γ. It passes over one filled level for every 20 anions, and up to as many empty ones that are spread over fewer than ten atoms. The optical permittivity is from r²SCAN in VASP.", "check_against_measurements": {"summary": "This method failed its check, against internal photoemission from one group on 12 channels and photoemission from seven groups on silicon. Between channels, a change in the insulator's conduction edge over the channel's valence edge was 0.68 eV off (root mean square), where 0.5 was allowed and predicting no change gives 0.70. A change of insulator was 0.69 eV off for electrons, against 0.64, and 0.87 for holes, against 0.92. Without silica, both were about twice as far off as predicting no change. Against internal photoemission, the conduction edges of insulators other than silica lay 0.5 eV too low on silicon, on average, and 0.5 eV too high on germanium. Barriers for holes were 0.7 eV too high on average, and Al₂O₃'s and HfO₂'s on silicon 0.9 to 2.3 eV too high. Nine of the alloy channels weren't compared, SiGe among them. The channel's gap, which the barrier for electrons subtracts, is unchecked, as are the density, the permittivity and the bonds.", "properties": {}}, "caveats": ["By our own rule, a cell is partly crystallised if its cations' strongest Bragg peak is over half a perfect crystal's. Glassy ones have 0.15 to 0.4 of it, and some lie between.", "The hybrid's gaps of these glasses can miss those of real films by about 2 eV either way. Silica's is 9.9 eV against a measured 8.9 (Afanas'ev and Stesmans, 2000)."], "quench_ps": 14.7, "partly_crystallised": false, "density_g_cm3": 4.433, "optical_permittivity_zz": 3.065, "gap_ev": {"r2scan": 2.964, "hse06": 4.127, "dielectric_dependent_pbe0": 5.65, "dielectric_dependent_pbe0_with_vibrations": 5.488}, "cations": {"Ga": {"anions_around": 4.409, "median_bond_angstrom": 1.883}, "Si": {"anions_around": 4.0, "median_bond_angstrom": 1.627}}, "largest_force_left_ev_angstrom": 0.064, "structure_from_learned_potential": {"lattice_angstrom": [[11.854, 0.0, 0.0], [0.0, 11.854, 0.0], [0.0, 0.0, 11.854]], "sites_fractional": [["Ga", 0.5444, 0.1271, 0.6815], ["O", 0.5478, 0.2569, 0.2943], ["O", 0.7741, 0.918, 0.3684], ["O", 0.4916, 0.3785, 0.0811], ["Ga", 0.8068, 0.4817, 0.32], ["Ga", 0.1047, 0.5708, 0.1373], ["O", 0.4755, 0.2329, 0.598], ["Ga", 0.1293, 0.294, 0.4553], ["Ga", 0.0338, 0.7436, 0.6], ["Ga", 0.7033, 0.2573, 0.3208], ["Ga", 0.5218, 0.2363, 0.0237], ["O", 0.0067, 0.0546, 0.3903], ["O", 0.733, 0.1337, 0.4189], ["O", 0.3238, 0.1358, 0.2327], ["O", 0.1251, 0.2345, 0.3107], ["Ga", 0.6583, 0.456, 0.7904], ["Ga", 0.248, 0.277, 0.2237], ["O", 0.0439, 0.3022, 0.913], ["Ga", 0.4772, 0.1263, 0.2459], ["Ga", 0.5367, 0.474, 0.526], ["O", 0.5125, 0.6267, 0.5585], ["Ga", 0.8025, 0.1019, 0.0943], ["O", 0.0964, 0.4054, 0.1423], ["O", 0.0501, 0.0246, 0.95], ["O", 0.6383, 0.0457, 0.5786], ["O", 0.7599, 0.7064, 0.5558], ["O", 0.1283, 0.6474, 0.2827], ["Si", 0.9209, 0.7193, 0.1294], ["O", 0.1523, 0.815, 0.6639], ["O", 0.9161, 0.3774, 0.2725], ["O", 0.9509, 0.6988, 0.7266], ["O", 0.3435, 0.8193, 0.7863], ["O", 0.6384, 0.128, 0.7988], ["Ga", 0.7305, 0.3779, 0.0789], ["O", 0.6295, 0.8094, 0.1894], ["O", 0.9512, 0.5898, 0.1484], ["O", 0.688, 0.4261, 0.2194], ["O", 0.5082, 0.1043, 0.0966], ["O", 0.9175, 0.5725, 0.3936], ["Ga", 0.2586, 0.0841, 0.0957], ["Ga", 0.043, 0.107, 0.2555], ["O", 0.3455, 0.3893, 0.2606], ["O", 0.6656, 0.2738, 0.984], ["Ga", 0.3324, 0.464, 0.3958], ["Ga", 0.6119, 0.7452, 0.5762], ["Ga", 0.514, 0.4112, 0.2362], ["Si", 0.2391, 0.7418, 0.7383], ["Ga", 0.3885, 0.3461, 0.8417], ["Ga", 0.4193, 0.0408, 0.8983], ["Ga", 0.036, 0.6139, 0.848], ["O", 0.5485, 0.8055, 0.7075], ["O", 0.1146, 0.5365, 0.9772], ["O", 0.423, 0.6358, 0.9315], ["O", 0.359, 0.8194, 0.2706], ["O", 0.2629, 0.2405, 0.5114], ["O", 0.2929, 0.0102, 0.9724], ["Ga", 0.2794, 0.6913, 0.2594], ["O", 0.8111, 0.7385, 0.051], ["O", 0.863, 0.4887, 0.6203], ["Ga", 0.9142, 0.9544, 0.4476], ["Ga", 0.7775, 0.3692, 0.5734], ["O", 0.5065, 0.4813, 0.3762], ["O", 0.3693, 0.8394, 0.5308], ["O", 0.0772, 0.5976, 0.5538], ["O", 0.5129, 0.5752, 0.1604], ["Ga", 0.9268, 0.4152, 0.8857], ["Ga", 0.7802, 0.8929, 0.2113], ["O", 0.2251, 0.2425, 0.0699], ["Ga", 0.3646, 0.6762, 0.5378], ["Ga", 0.5175, 0.5201, 0.0036], ["O", 0.0155, 0.3329, 0.5474], ["O", 0.8857, 0.382, 0.0479], ["O", 0.8478, 0.1459, 0.9493], ["O", 0.7116, 0.9742, 0.0919], ["Si", 0.7626, 0.1131, 0.5558], ["O", 0.434, 0.2051, 0.8986], ["Ga", 0.2715, 0.5938, 0.9588], ["O", 0.6261, 0.7397, 0.9449], ["Ga", 0.4371, 0.8734, 0.3864], ["Ga", 0.034, 0.941, 0.075], ["O", 0.7217, 0.6259, 0.3313], ["Si", 0.3533, 0.2944, 0.596], ["Si", 0.9697, 0.3452, 0.1551], ["O", 0.7905, 0.3624, 0.8165], ["O", 0.7788, 0.2262, 0.6263], ["Ga", 0.8203, 0.6269, 0.6776], ["O", 0.708, 0.6056, 0.782], ["Ga", 0.4216, 0.8926, 0.6699], ["Ga", 0.0743, 0.5621, 0.3999], ["O", 0.0391, 0.4729, 0.7749], ["Ga", 0.8418, 0.7119, 0.4028], ["O", 0.3847, 0.423, 0.5432], ["Ga", 0.4929, 0.7655, 0.8607], ["O", 0.1801, 0.6864, 0.8506], ["O", 0.2932, 0.6401, 0.6656], ["O", 0.3223, 0.6225, 0.3998], ["O", 0.8811, 0.7768, 0.251], ["Ga", 0.0034, 0.1642, 0.9694], ["O", 0.173, 0.4412, 0.4069], ["O", 0.8958, 0.5717, 0.9068], ["Ga", 0.6181, 0.6607, 0.2249], ["O", 0.5781, 0.8385, 0.4549], ["O", 0.7583, 0.2186, 0.1812], ["O", 0.5043, 0.9105, 0.9355], ["O", 0.5181, 0.4357, 0.8526], ["Ga", 0.1646, 0.3696, 0.9913], ["O", 0.9902, 0.208, 0.1319], ["O", 0.3046, 0.3161, 0.7206], ["O", 0.5082, 0.0122, 0.3501], ["Ga", 0.754, 0.6411, 0.9411], ["O", 0.856, 0.0185, 0.5746], ["O", 0.0288, 0.7882, 0.0789], ["Ga", 0.614, 0.867, 0.0379], ["O", 0.639, 0.4272, 0.6318], ["O", 0.955, 0.8038, 0.479], ["O", 0.6785, 0.5103, 0.9917], ["O", 0.7433, 0.3745, 0.4229], ["Ga", 0.6425, 0.9839, 0.4266], ["O", 0.1371, 0.015, 0.1693], ["Ga", 0.7415, 0.2166, 0.8588], ["Ga", 0.0205, 0.4637, 0.6232], ["O", 0.9077, 0.0003, 0.1644], ["O", 0.297, 0.433, 0.9356], ["O", 0.4298, 0.0312, 0.7334], ["O", 0.2565, 0.6237, 0.1165]]}, "structure_after_r2scan": {"lattice_angstrom": [[12.108, -0.026, -0.253], [-0.026, 11.725, 0.125], [-0.253, 0.125, 11.68]], "sites_fractional": [["Ga", 0.5437, 0.1237, 0.6824], ["O", 0.5505, 0.2577, 0.2918], ["O", 0.7728, 0.9167, 0.3682], ["O", 0.4937, 0.3761, 0.0765], ["Ga", 0.8139, 0.477, 0.3247], ["Ga", 0.1037, 0.5733, 0.1376], ["O", 0.4769, 0.236, 0.5993], ["Ga", 0.1328, 0.2961, 0.4552], ["Ga", 0.0361, 0.7442, 0.599], ["Ga", 0.7041, 0.2584, 0.32], ["Ga", 0.528, 0.2346, 0.0194], ["O", 0.0018, 0.0582, 0.3957], ["O", 0.7292, 0.1318, 0.4231], ["O", 0.3265, 0.1338, 0.2284], ["O", 0.1309, 0.2306, 0.3121], ["Ga", 0.6542, 0.4605, 0.7963], ["Ga", 0.248, 0.2732, 0.2238], ["O", 0.0359, 0.3046, 0.913], ["Ga", 0.4768, 0.1273, 0.2421], ["Ga", 0.5366, 0.474, 0.5251], ["O", 0.5144, 0.6255, 0.5632], ["Ga", 0.8041, 0.1017, 0.0951], ["O", 0.0954, 0.4055, 0.1441], ["O", 0.051, 0.0269, 0.953], ["O", 0.6369, 0.0419, 0.5829], ["O", 0.7597, 0.709, 0.5584], ["O", 0.1286, 0.6543, 0.282], ["Si", 0.9203, 0.718, 0.1302], ["O", 0.1561, 0.8168, 0.6575], ["O", 0.922, 0.3757, 0.2769], ["O", 0.9552, 0.7019, 0.7249], ["O", 0.345, 0.8193, 0.7837], ["O", 0.6348, 0.1243, 0.8056], ["Ga", 0.7342, 0.375, 0.0798], ["O", 0.6331, 0.805, 0.1899], ["O", 0.9525, 0.5874, 0.1489], ["O", 0.6948, 0.424, 0.2198], ["O", 0.5127, 0.1014, 0.0957], ["O", 0.9218, 0.5729, 0.3949], ["Ga", 0.2505, 0.0812, 0.0929], ["Ga", 0.0452, 0.1049, 0.2601], ["O", 0.3457, 0.3878, 0.2574], ["O", 0.6673, 0.2741, 0.9801], ["Ga", 0.3302, 0.466, 0.3899], ["Ga", 0.6144, 0.7436, 0.5838], ["Ga", 0.5112, 0.411, 0.234], ["Si", 0.242, 0.7406, 0.7343], ["Ga", 0.3838, 0.3514, 0.8429], ["Ga", 0.4146, 0.0418, 0.9], ["Ga", 0.0362, 0.6165, 0.8475], ["O", 0.5454, 0.8062, 0.709], ["O", 0.1125, 0.5394, 0.978], ["O", 0.42, 0.6355, 0.9336], ["O", 0.3589, 0.8252, 0.2641], ["O", 0.2677, 0.2407, 0.506], ["O", 0.2915, 0.0094, 0.9719], ["Ga", 0.2759, 0.699, 0.2578], ["O", 0.8138, 0.7411, 0.0453], ["O", 0.8641, 0.4884, 0.6196], ["Ga", 0.9091, 0.9581, 0.4515], ["Ga", 0.7726, 0.3683, 0.5837], ["O", 0.5107, 0.4855, 0.3722], ["O", 0.3711, 0.8404, 0.5256], ["O", 0.0795, 0.5977, 0.5555], ["O", 0.5183, 0.5716, 0.1568], ["Ga", 0.9221, 0.4186, 0.8844], ["Ga", 0.7806, 0.8897, 0.2107], ["O", 0.2153, 0.2407, 0.068], ["Ga", 0.3697, 0.6754, 0.5387], ["Ga", 0.5204, 0.5212, 0.0], ["O", 0.0247, 0.3319, 0.5478], ["O", 0.8846, 0.3835, 0.0485], ["O", 0.8471, 0.1452, 0.9486], ["O", 0.7123, 0.9742, 0.089], ["Si", 0.7585, 0.1088, 0.563], ["O", 0.4323, 0.2067, 0.8964], ["Ga", 0.2717, 0.5947, 0.9609], ["O", 0.6227, 0.7373, 0.9463], ["Ga", 0.4389, 0.8747, 0.3838], ["Ga", 0.0308, 0.9403, 0.0791], ["O", 0.7253, 0.6202, 0.3368], ["Si", 0.3563, 0.2958, 0.5939], ["Si", 0.9713, 0.3462, 0.158], ["O", 0.7863, 0.3657, 0.8144], ["O", 0.7774, 0.2211, 0.637], ["Ga", 0.825, 0.6263, 0.6813], ["O", 0.7076, 0.6113, 0.7763], ["Ga", 0.4207, 0.8943, 0.667], ["Ga", 0.0756, 0.5652, 0.3993], ["O", 0.0349, 0.4745, 0.7766], ["Ga", 0.8407, 0.7099, 0.4069], ["O", 0.3871, 0.4256, 0.5386], ["Ga", 0.4889, 0.765, 0.8615], ["O", 0.1835, 0.6842, 0.8462], ["O", 0.2961, 0.6397, 0.6637], ["O", 0.3265, 0.6248, 0.3966], ["O", 0.8792, 0.7722, 0.2513], ["Ga", 0.9995, 0.1652, 0.9712], ["O", 0.1744, 0.4446, 0.4017], ["O", 0.8938, 0.5761, 0.901], ["Ga", 0.6186, 0.6557, 0.2314], ["O", 0.5786, 0.8347, 0.4547], ["O", 0.7603, 0.2162, 0.183], ["O", 0.4989, 0.9095, 0.9374], ["O", 0.5126, 0.4415, 0.8474], ["Ga", 0.1586, 0.3722, 0.989], ["O", 0.9876, 0.2073, 0.135], ["O", 0.3052, 0.3185, 0.7156], ["O", 0.5099, 0.0131, 0.3495], ["Ga", 0.753, 0.6446, 0.9371], ["O", 0.8516, 0.0139, 0.5802], ["O", 0.0271, 0.7866, 0.0823], ["Ga", 0.6123, 0.8668, 0.0382], ["O", 0.6388, 0.4259, 0.6349], ["O", 0.9519, 0.8056, 0.4791], ["O", 0.6789, 0.5084, 0.9829], ["O", 0.7508, 0.3695, 0.4276], ["Ga", 0.6439, 0.9803, 0.4263], ["O", 0.1362, 0.0131, 0.1753], ["Ga", 0.7405, 0.2167, 0.8549], ["Ga", 0.0192, 0.4626, 0.6223], ["O", 0.9087, 0.9966, 0.1648], ["O", 0.2897, 0.4337, 0.9337], ["O", 0.4271, 0.0327, 0.7318], ["O", 0.2549, 0.6245, 0.1183]]}, "run_times": ["r²SCAN and HSE06 on the channel's crystal in our DFT code (8 atoms): 40 s on 16 vCPUs (AMD EPYC).", "melt, quench and vibrations of the glass with PET-MAD, 6 runs (125 atoms): 2,671 to 3,158 s each on 4 vCPUs (AMD EPYC).", "r²SCAN relaxation of the glass in our DFT code, 6 runs (125 atoms): 157 to 601 s each on 16 vCPUs (AMD EPYC, Intel Xeon).", "levels of the glass in our DFT code, once with HSE06 and twice with dielectric-dependent PBE0, 6 runs (125 atoms): 372 to 672 s each on 16 vCPUs (AMD EPYC).", "melt and quench of the insulator on the channel with PET-MAD, 10 runs (247 atoms): 687 to 1,580 s each on 16 vCPUs (AMD EPYC, Intel Xeon).", "r²SCAN relaxation of the stack in our DFT code, 10 runs (247 atoms): 205 to 634 s each on 16 vCPUs (AMD EPYC, Intel Xeon)."]}